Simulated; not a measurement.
{"formula": "Ni2Pd6Au3", "space_group": "P-1", "property": "magnetic ground state among collinear orders", "method": {"name": "r²SCAN", "program": "dft", "known_error": "On metals of V to Ni other than oxides and halides in our tests, it told rightly whether a magnet has a net moment or is an antiferromagnet in 82 of 96, made strong magnets' net moments 14% too large on average, and gave moments to 13 of 22 that have no magnetic order. Its competing phases and elements may have used any of our builds. Put on one zero, their energies agreed within 0.13 meV per atom in nine of ten, but about one magnetic run in fifty ended in another state."}, "notes": ["The moments are spins alone, and a site's is that within a sphere whose radius is about 0.4 of its atom's shortest bond.", "A label such as Pd1 counts that element's sites, in the structure's order.", "The values with spin–orbit coupling rest on a further run, with no atom moved and the spins started along c. All the others leave it out.", "Moments that are too large can reverse the polarisation's sign, as they do in iron.", "In our tests r²SCAN made most magnetic metals' net moments too large, a few by over half. A weak moment can be several times too large, and even a large one may not be real."], "caution": "Some of these results are doubtful; see the notes after them.", "values": {"magnetic_order": "ferromagnetic", "kind_of_order_is_decided_in_this_method": true, "net_moment_μB_per_formula_unit": 3.06, "magnetisation_T": 0.22, "site_moments_μB": {"Ni": 1.16, "Pd1": 0.17, "Pd2": 0.12, "Pd3": 0.15}, "spin_polarisation_at_fermi_level_percent": -51, "with_spin_orbit": {"sizes_of_spin_moments_μB": {"Ni": 1.15, "Pd": 0.15}, "net_spin_moment_μB_per_formula_unit": 3.07}, "without_it_on_the_same_k_points": {"sizes_of_spin_moments_μB": {"Ni": 1.16, "Pd": 0.15}, "net_spin_moment_μB_per_formula_unit": 3.12}, "list_of_orders": [{"order": "parallel spins", "energy_meV_per_magnetic_atom": 0}, {"order": "spins opposed in none of the Ni–Ni pairs at 3.00 Å, none at 3.79 Å, none at 4.66 Å and all at 4.76 Å", "energy_meV_per_magnetic_atom": 13.5}, {"order": "spins opposed in half of the Ni–Ni pairs at 3.00 Å, none at 3.79 Å, half at 4.66 Å and half at 4.76 Å", "energy_meV_per_magnetic_atom": 25}, {"order": "spins opposed in none of the Ni–Ni pairs at 3.00 Å, all at 3.79 Å, all at 4.66 Å and none at 4.76 Å", "energy_meV_per_magnetic_atom": 25}, {"order": "spins opposed in all of the Ni–Ni pairs at 3.00 Å, none at 3.79 Å, none at 4.66 Å and none at 4.76 Å", "energy_meV_per_magnetic_atom": 27}]}, "structure": {"cell": {"a": 4.785, "b": 6.197, "c": 6.243, "alpha": 107.29, "beta": 105.38, "gamma": 97.96}, "sites": [["Ni", "2i", 0.4523, 0.0972, 0.8037], ["Pd", "2i", 0.0885, 0.8216, 0.3614], ["Pd", "2i", 0.2749, 0.4595, 0.0906], ["Pd", "2i", 0.3672, 0.2671, 0.4604], ["Au", "1a", 0, 0, 0], ["Au", "2i", 0.1955, 0.6489, 0.7345]], "relaxed_in": "r²SCAN", "starting_structure": "a calculated one from the Alexandria database"}, "ground_state": {"method": "r²SCAN", "program": "dft", "energy_above_hull_meV_per_atom": 53}, "notes_on_the_results": {"notes": ["By their coarse meshes of k-points, the list's energies can be several meV off.", "The polarisation is averaged over about 0.1 eV, and is negative since it favours the minority spin.", "This is the lowest state found from 19 collinear starts. The list's distances and energies, per Ni, are from rougher runs with fewer k-points, on the structure relaxed from parallel spins. With the two compared states relaxed and with the full k-points, the best other state lies 10.9 meV per Ni higher. The list leaves out further states, from +27 up."]}}